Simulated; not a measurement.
{"formula": "Mg2Zr", "space_group": "C2/m", "property": "electric field gradients and quadrupole couplings", "method": {"name": "r²SCAN", "program": "dft", "known_error": "In our tests on 74 crystals, 83 quadrupole couplings of various elements lay typically 10% from the measured ones, and within 25% four times in five, though small ones can be far off."}, "notes": ["The gradients are for atoms at rest. Vzz is the tensor's principal value of largest size. A coupling is the size of eQVzz/h, for the isotope's tabulated quadrupole moment Q (Stone, IAEA, INDC(NDS)-0833, 2021). A site's number counts its element's sites in the structure's order."], "caution": "Some of these results are doubtful; see the notes after them.", "structure": {"cell": {"a": 10.817, "b": 3.267, "c": 8.035, "beta": 108.89}, "sites": [["Mg", "4i", 0.0149, 0, 0.2855], ["Mg", "4i", 0.316, 0, 0.3844], ["Zr", "4i", 0.3504, 0, 0.9533]], "relaxed_in": "r²SCAN", "starting_structure": "a calculated one from the Alexandria database"}, "values": {"sites": {"Mg1": {"Vzz_1e21_V_per_m2": -0.65, "asymmetry": 0.01, "Vzz_axis": "at 66° to its shortest bond (to Mg)", "isotope": "25Mg", "quadrupole_coupling_size_MHz": 3.12, "highest_NQR_line_MHz": 0.937}, "Mg2": {"Vzz_1e21_V_per_m2": -0.64, "asymmetry": 0.65, "Vzz_axis": "at 88° to its shortest bond (to Mg)", "isotope": "25Mg", "quadrupole_coupling_size_MHz": 3.09, "highest_NQR_line_MHz": 0.866}, "Zr": {"Vzz_1e21_V_per_m2": -6.31, "asymmetry": 0.51, "isotope": "91Zr", "quadrupole_coupling_size_MHz": 26.9, "highest_NQR_line_MHz": 7.71}}}, "ground_state": {"method": "r²SCAN", "program": "dft", "energy_above_hull_meV_per_atom": 25, "magnetic_order": "none"}, "notes_on_the_results": {"notes": ["At Zr, a coarser mesh of k-points may change the gradient by up to a quarter, or by 0.04 × 10²¹ V/m² where it is small."]}, "run_times": {"this_property": ["r²SCAN single point with electric field gradients, 2 runs (6 atoms): 7 s (1,600 k-points) and 14 s (3,200 k-points) on 16 vCPUs."]}}